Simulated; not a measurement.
{"material": "amorphous SiO₂/largely crystalline HfO₂ with an oxide layer of 75% W and 25% Na", "family": "dipole layers between amorphous silica and largely crystalline hafnia", "design": {"dopant": "W", "codopant": "Na", "share": 25}, "added_cations_1e14_per_cm2": {"Na": 1.81, "W": 5.44}, "method": "Learned potentials made this structure. NEP89 quenched the two films, and PET-MAD relaxed them, and then, with every mass set to 25 u, melted the middle of the stack at 5000 K, held it at 3200 K for 4.5 ps, cooled it to 1400 K in 9 ps and then to 100 K, and relaxed it. r²SCAN at 500 eV (PAW, Γ point, dipole correction) then relaxed it for up to 12 steps, towards 0.12 eV/Å. Atoms tagged 0 stayed where the potentials put them, and those tagged 2 moved as one body. The undoped stacks' and crystalline oxides' values were calculated beforehand in the DFT code, with the same PAW files. A threshold shift is the vacuum step of a blank, which is the same stack with a layer of HfO₂, less this stack's.", "check_against_measurements": "This method missed its check: for six elements, differences between mean shifts were 0.32 V off, where 0.25 was allowed and predicting no change gives 0.44. That supports a large change's direction, and not its size. The other quantities are unchecked. No measured shift was compared for Na. No measured shift was compared for W.", "limits": "There is no silicon channel, gate metal or fixed charge, and the layer was put at the interface by hand. The potentials have no explicit long-range electrostatics. PET-MAD's energies favour large dipoles more than r²SCAN's do, so it probably exaggerates differences between layers. The slab's free faces can set its gap. The melt's height is fixed by an assumed volume for each oxide, which the added thickness mostly repeats.", "note": "This is one small glass. Its step scatters from glass to glass by 0.6 to 1.2 V, depending on the layer, so only the mean of many is a prediction. A state's shares are as the DFT code divides it among the atoms, and another division would give other shares.", "zero_of_the_shifts": "The blank only adds HfO₂ to HfO₂, which should shift nothing, yet its vacuum step lies 0.26 ± 0.05 V from that of the stack with no layer, for an unknown cause. So the zero of these shifts is unsure by about that much, and those from the blank were mostly more negative than the measured ones.", "threshold_shift_of_all_cells_V": {"mean": -0.614, "standard_error": 0.08, "cells": 126, "mean_from_the_stack_with_no_layer": -0.355}, "r2SCAN": {"vacuum_step_hafnia_less_silica_eV": -2.35, "slab_gap_eV": 1.447, "highest_filled_state_shares": {"Si": 0.05, "O": 0.93, "Hf": 0.0, "W": 0.0, "Na": 0.01}, "lowest_empty_state_shares": {"Si": 0.0, "O": 0.38, "Hf": 0.05, "W": 0.56, "Na": 0.0}, "threshold_shift_V": 0.329, "largest_force_left_eV_per_angstrom": 0.112, "dopants": {"Na": {"effective_coordination_number": 3.21, "oxygen_bond_angstrom": 2.344, "share_of_its_oxygens_on_Si": 0.14, "share_of_its_oxygens_on_Hf": 0.29}, "W": {"effective_coordination_number": 4.71, "oxygen_bond_angstrom": 1.853, "share_of_its_oxygens_on_Si": 0.07, "share_of_its_oxygens_on_Hf": 0.63}}, "Si_O_Si_bridges": 46, "oxygens_on_one_Si": 4, "O_O_bonds": 0}, "structure_from_the_learned_potentials": {"cell_angstrom": [10.5, 10.5, 30.0], "elements": "Si O O Si O O Si O O O O O O O O O O O Si Si O Si O O O O Si Si O O Si O O Si Si O Si O Si Si O O O O Si Si O O O O O O O Si Si O O O Si Si Si O O Si O O O Si O O O Si O Hf Hf O Hf O O O Hf O O Hf O O O O O O Hf Hf Hf O O O O Hf O Hf Hf O O Hf Hf O O Hf O Hf Hf O Hf O Hf O Hf O O O O O Hf O O Hf O O O Hf O O O O O O O O O O O Hf O Hf O O O W O O W O O W O O O O W O Na W O W O O Na O O O O", "tags": "110110010111001001101111011001000100010100000111100100100011011010001010111222122112212221121211222211121221122221121111221122121121211221221112111111111111111111111111111", "positions_angstrom": [[3.801, 9.552, 11.342], [3.248, 6.638, 9.795], [6.627, 9.704, 5.347], [0.32, 0.58, 11.29], [4.992, 8.734, 12.078], [6.718, 4.893, 7.541], [4.509, 2.993, 8.254], [5.89, 2.92, 9.088], [7.6, 8.615, 7.639], [1.262, 1.155, 12.456], [8.001, 3.855, 14.031], [6.655, 8.836, 10.108], [5.556, 5.339, 5.204], [1.045, 4.351, 5.865], [4.078, 9.684, 9.751], [8.348, 3.036, 8.204], [1.243, 9.675, 5.478], [7.511, 4.584, 10.198], [0.258, 5.187, 11.736], [0.204, 8.68, 6.255], [2.578, 8.517, 11.592], [8.841, 9.673, 13.199], [3.672, 0.542, 11.892], [1.049, 10.186, 10.123], [4.457, 6.346, 7.324], [8.655, 0.544, 14.02], [2.093, 7.2, 10.812], [7.862, 9.688, 6.424], [9.864, 2.401, 6.168], [0.412, 4.329, 10.403], [4.021, 10.445, 8.364], [7.293, 3.114, 5.756], [2.915, 6.08, 5.231], [0.87, 2.887, 9.829], [3.371, 5.82, 8.386], [4.822, 3.277, 6.675], [7.117, 3.914, 8.785], [7.432, 9.187, 12.625], [1.555, 5.878, 6.12], [7.986, 6.009, 10.777], [3.652, 4.265, 8.804], [3.831, 10.454, 5.243], [1.917, 5.953, 7.702], [3.85, 1.557, 8.453], [6.113, 4.17, 6.202], [2.7, 1.874, 12.023], [8.264, 6.868, 9.436], [0.147, 4.29, 13.133], [6.561, 1.936, 16.183], [1.891, 1.73, 6.096], [5.171, 9.845, 7.382], [2.279, 2.431, 10.494], [8.015, 0.734, 6.913], [0.844, 2.901, 6.601], [6.473, 8.357, 11.646], [9.223, 9.119, 5.746], [2.683, 10.059, 7.528], [0.941, 3.118, 8.214], [0.221, 8.986, 9.436], [7.9, 8.423, 9.184], [2.395, 0.167, 6.042], [1.56, 6.119, 11.909], [9.851, 10.021, 12.023], [8.362, 2.306, 6.734], [0.75, 7.569, 9.982], [4.749, 7.971, 5.325], [0.517, 7.113, 5.863], [4.431, 6.442, 5.709], [9.153, 9.287, 9.69], [0.293, 8.938, 7.862], [10.238, 1.827, 10.395], [5.069, 9.499, 5.783], [10.475, 9.097, 19.203], [6.631, 2.1, 20.638], [9.294, 0.344, 19.463], [3.727, 9.135, 22.977], [4.844, 7.386, 23.265], [6.209, 0.384, 24.738], [3.443, 2.068, 19.508], [3.725, 5.64, 22.977], [4.842, 0.385, 23.263], [9.583, 0.924, 17.382], [7.766, 0.397, 20.972], [7.508, 9.129, 24.366], [3.727, 2.138, 22.975], [10.372, 7.39, 21.131], [8.977, 5.632, 22.977], [6.253, 2.13, 22.779], [8.652, 0.379, 24.788], [0.602, 1.705, 19.005], [9.121, 7.502, 19.383], [2.259, 9.134, 24.37], [1.232, 5.67, 20.707], [3.403, 3.887, 24.789], [10.497, 0.402, 21.124], [5.035, 3.996, 21.11], [8.652, 3.878, 24.787], [4.841, 3.888, 23.263], [8.656, 7.381, 24.794], [7.504, 2.129, 24.364], [3.999, 0.079, 19.405], [7.627, 7.382, 20.802], [1.627, 1.646, 16.243], [2.256, 2.136, 24.365], [3.904, 7.41, 19.572], [0.96, 3.886, 24.739], [8.978, 9.129, 22.976], [1.305, 9.08, 20.683], [9.631, 2.608, 15.608], [10.096, 7.381, 23.269], [10.092, 3.881, 23.264], [1.007, 9.124, 22.786], [7.507, 5.63, 24.366], [3.217, 5.661, 16.116], [6.633, 9.211, 20.661], [3.408, 7.388, 24.796], [1.626, 2.026, 20.716], [9.278, 5.949, 15.134], [9.313, 8.452, 14.206], [5.176, 0.355, 21.124], [6.255, 9.127, 22.782], [6.215, 7.381, 24.739], [3.892, 4.032, 19.338], [2.522, 0.239, 20.915], [6.21, 3.884, 24.737], [2.256, 5.636, 24.369], [2.711, 9.013, 19.091], [1.003, 2.129, 22.781], [8.823, 7.331, 17.342], [8.288, 0.944, 15.856], [6.254, 5.631, 22.781], [2.374, 3.987, 20.797], [1.004, 5.63, 22.783], [4.295, 3.463, 17.168], [5.89, 3.231, 18.94], [3.402, 0.387, 24.788], [8.976, 2.128, 22.973], [5.239, 8.91, 19.196], [0.965, 7.38, 24.744], [0.961, 0.386, 24.739], [10.34, 5.671, 19.254], [6.42, 5.651, 20.67], [5.104, 7.314, 21.186], [10.092, 0.38, 23.264], [8.025, 9.246, 19.132], [3.251, 2.951, 12.984], [4.135, 0.689, 17.33], [9.024, 4.136, 19.579], [9.317, 5.923, 11.693], [8.456, 2.281, 19.571], [8.319, 7.768, 15.692], [5.109, 5.804, 19.056], [10.3, 3.875, 20.993], [0.476, 2.479, 17.189], [7.89, 5.54, 19.138], [6.075, 0.904, 18.886], [0.758, 4.262, 15.97], [6.79, 7.027, 15.401], [5.342, 2.001, 17.511], [9.43, 3.709, 17.88], [3.027, 3.258, 15.029], [1.774, 5.491, 17.068], [7.807, 9.492, 16.104], [9.554, 4.273, 14.604], [0.929, 6.969, 16.906], [1.685, 3.712, 18.083], [5.504, 5.561, 16.579], [2.425, 7.31, 20.973], [6.861, 6.768, 11.681], [7.636, 3.98, 20.997], [2.593, 5.831, 18.864]]}, "structure_after_r2SCAN": {"cell_angstrom": [10.5, 10.5, 30.0], "elements": "Si O O Si O O Si O O O O O O O O O O O Si Si O Si O O O O Si Si O O Si O O Si Si O Si O Si Si O O O O Si Si O O O O O O O Si Si O O O Si Si Si O O Si O O O Si O O O Si O Hf Hf O Hf O O O Hf O O Hf O O O O O O Hf Hf Hf O O O O Hf O Hf Hf O O Hf Hf O O Hf O Hf Hf O Hf O Hf O Hf O O O O O Hf O O Hf O O O Hf O O O O O O O O O O O Hf O Hf O O O W O O W O O W O O O O W O Na W O W O O Na O O O O", "tags": "110110010111001001101111011001000100010100000111100100100011011010001010111222122112212221121211222211121221122221121111221122121121211221221112111111111111111111111111111", "positions_angstrom": [[3.813, 9.595, 11.352], [3.257, 6.646, 9.795], [6.627, 9.704, 5.347], [0.311, 0.615, 11.296], [5.038, 8.848, 12.107], [6.718, 4.893, 7.541], [4.509, 2.993, 8.254], [5.888, 2.925, 9.094], [7.6, 8.615, 7.639], [1.245, 1.204, 12.462], [7.994, 4.131, 14.155], [6.709, 8.939, 10.15], [5.556, 5.339, 5.204], [1.045, 4.351, 5.865], [4.084, 9.693, 9.758], [8.348, 3.036, 8.204], [1.243, 9.675, 5.478], [7.492, 4.623, 10.192], [0.238, 5.231, 11.757], [0.204, 8.68, 6.255], [2.628, 8.515, 11.612], [8.838, 9.808, 13.282], [3.644, 0.585, 11.888], [1.06, 10.202, 10.157], [4.457, 6.346, 7.324], [8.62, 0.696, 14.088], [2.115, 7.221, 10.81], [7.862, 9.688, 6.424], [9.864, 2.401, 6.168], [0.383, 4.327, 10.456], [4.021, 10.445, 8.364], [7.293, 3.114, 5.756], [2.915, 6.08, 5.231], [0.86, 2.907, 9.83], [3.371, 5.82, 8.386], [4.822, 3.277, 6.675], [7.117, 3.914, 8.785], [7.468, 9.205, 12.717], [1.555, 5.878, 6.12], [7.96, 6.05, 10.776], [3.652, 4.265, 8.804], [3.831, 10.454, 5.243], [1.917, 5.953, 7.702], [3.85, 1.557, 8.453], [6.113, 4.17, 6.202], [2.682, 1.921, 12.036], [8.258, 6.921, 9.453], [0.14, 4.443, 13.234], [6.617, 2.159, 16.327], [1.891, 1.73, 6.096], [5.171, 9.845, 7.382], [2.267, 2.469, 10.504], [8.015, 0.734, 6.913], [0.844, 2.901, 6.601], [6.513, 8.436, 11.678], [9.223, 9.119, 5.746], [2.683, 10.059, 7.528], [0.941, 3.118, 8.214], [0.237, 9.017, 9.434], [7.913, 8.476, 9.192], [2.395, 0.167, 6.042], [1.55, 6.152, 11.903], [9.823, 10.103, 12.074], [8.362, 2.306, 6.734], [0.774, 7.608, 9.989], [4.749, 7.971, 5.325], [0.517, 7.113, 5.863], [4.431, 6.442, 5.709], [9.177, 9.33, 9.694], [0.293, 8.938, 7.862], [10.23, 1.841, 10.381], [5.069, 9.499, 5.783], [10.5, 9.403, 19.368], [6.66, 2.407, 20.819], [9.315, 0.655, 19.615], [3.779, 9.444, 23.151], [4.896, 7.695, 23.44], [6.261, 0.692, 24.913], [3.448, 2.379, 19.697], [3.778, 5.949, 23.152], [4.894, 0.694, 23.438], [9.566, 1.233, 17.533], [7.798, 0.702, 21.14], [7.56, 9.438, 24.541], [3.779, 2.446, 23.15], [10.41, 7.698, 21.296], [9.029, 5.941, 23.152], [6.306, 2.438, 22.954], [8.704, 0.688, 24.963], [0.607, 2.006, 19.167], [9.143, 7.816, 19.542], [2.311, 9.442, 24.545], [1.269, 5.976, 20.872], [3.455, 4.196, 24.964], [10.524, 0.712, 21.288], [5.081, 4.294, 21.277], [8.704, 4.186, 24.962], [4.894, 4.197, 23.438], [8.709, 7.69, 24.969], [7.556, 2.437, 24.539], [4.018, 0.394, 19.583], [7.657, 7.69, 20.966], [1.613, 1.907, 16.435], [2.308, 2.444, 24.54], [3.927, 7.715, 19.742], [1.012, 4.195, 24.914], [9.031, 9.438, 23.151], [1.33, 9.398, 20.848], [9.638, 2.855, 15.723], [10.148, 7.69, 23.443], [10.144, 4.189, 23.439], [1.06, 9.433, 22.961], [7.559, 5.939, 24.541], [3.207, 5.95, 16.246], [6.666, 9.521, 20.828], [3.46, 7.697, 24.971], [1.646, 2.343, 20.877], [9.313, 6.181, 15.282], [9.36, 8.67, 14.362], [5.212, 0.676, 21.301], [6.307, 9.436, 22.957], [6.267, 7.69, 24.914], [3.919, 4.322, 19.49], [2.546, 0.554, 21.092], [6.262, 4.193, 24.912], [2.308, 5.945, 24.544], [2.736, 9.327, 19.275], [1.056, 2.438, 22.956], [8.842, 7.577, 17.519], [8.326, 1.171, 15.928], [6.307, 5.94, 22.956], [2.415, 4.303, 20.964], [1.057, 5.938, 22.958], [4.334, 3.73, 17.328], [5.909, 3.518, 19.103], [3.455, 0.696, 24.963], [9.028, 2.437, 23.148], [5.258, 9.22, 19.386], [1.017, 7.689, 24.919], [1.013, 0.694, 24.914], [10.353, 5.958, 19.439], [6.445, 5.958, 20.839], [5.133, 7.616, 21.357], [10.145, 0.689, 23.439], [8.047, 9.552, 19.294], [3.2, 2.99, 13.026], [4.17, 0.991, 17.52], [9.048, 4.442, 19.747], [9.293, 5.955, 11.701], [8.482, 2.593, 19.765], [8.374, 8.0, 15.849], [5.13, 6.106, 19.23], [10.343, 4.168, 21.164], [0.46, 2.773, 17.345], [7.902, 5.834, 19.309], [6.111, 1.206, 19.064], [0.762, 4.521, 16.13], [6.822, 7.316, 15.557], [5.402, 2.28, 17.668], [9.423, 4.017, 18.037], [2.965, 3.485, 15.046], [1.783, 5.758, 17.218], [7.901, 9.738, 16.264], [9.557, 4.508, 14.711], [0.927, 7.23, 17.077], [1.687, 3.999, 18.252], [5.462, 5.854, 16.647], [2.457, 7.612, 21.139], [6.846, 6.832, 11.68], [7.678, 4.295, 21.177], [2.606, 6.129, 19.014]]}, "run_times": ["melt and quench of 2 cells with the learned potential PET-MAD, 64 runs (171 atoms): 2,325 to 6,696 s each on 4 vCPUs (AMD EPYC, Intel Xeon).", "r²SCAN relaxation, 127 runs (171 atoms): 141 to 1,203 s each on 16 vCPUs (AMD EPYC, Intel Xeon).", "HSE06 single point, 4 runs (171 atoms): 728 to 1,085 s each on 16 vCPUs (AMD EPYC, Intel Xeon)."]}